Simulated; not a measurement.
{"formula": "MnCuAuZn", "space_group": "F-43m", "property": "optical response and colour of a metal", "method": {"name": "r²SCAN", "program": "dft", "known_error": "In our tests on 21 metals, its reflectance near 633 nm missed the measured one by 4 percentage points in the median, but by 19 to 28 in copper, TiN and AuAl₂, and in an earlier test by 38 in VN."}, "notes": ["The spectrum is that of independent particles, without local fields or spin–orbit coupling. The free electrons' damping isn't calculated, but taken as 0.1 eV. The transitions between bands are smeared by 0.1 eV, and their lifetimes, which would smooth peaks and dips, are left out.", "A reflectance is a flat surface's at normal incidence, and the colour is that of its mirror reflection in daylight. They and ε are means over polarisations. The film is free-standing and has that mean ε, and the sunlight is AM1.5G. The sphere is far smaller than the wavelength, and a value for a range is a mean over photon energy. The dip is the lowest clear local minimum from 390 to 750 nm, and its place is only rough.", "r²SCAN puts the filled d bands of Cu and Au too high, so any transitions from them begin too low, in a true metal by some tenths of an eV. These are the figures of the magnetic order that is given, and can change much with that order. The plasma energy and colour can be far off if the moments are false.", "The lowest plasmon is taken as the first energy at which ε₁ rises through zero with an ε₂ under 2, or under 5 if that zero is sharp. The strongest peak of energy loss can lie far higher. Over 8 eV ε₁ often grazes zero, so the plasmon can be many eV wide, and another zero could have counted. Its energy hasn't been tested against measurement.", "The remaining notes are on the crystal's structure and ground state.", "r²SCAN can give a metal moments that are too large, or that the real one lacks, and can choose the wrong order."], "values": {"unscreened_plasma_energy_of_free_electrons_eV": 7.49, "lowest_plasmon_eV": 12.5, "interband_onset_eV": null, "reflectance_percent": {"450 nm": 31, "550 nm": 58, "633 nm": 74, "650 nm": 75}, "permittivity_at_633_nm": {"ε1": -11, "ε2": 7.4}, "dip_in_reflectance": {"wavelength_nm": 430, "reflectance_percent": 30}, "interband_ε2": {"0.5 eV": 34, "0.75 eV": 9.9, "1 eV": 6.8, "1.25 eV": 7.1, "1.5 eV": 13, "2 eV": 6.2, "3 eV": 7.6, "5 eV": 7.0}, "plasmonic_quality_−ε1/ε2_at_633_nm": 1.5, "colour_CIELAB": {"L*": 80, "a*": 7, "b*": 29, "C*": 30}, "sunlight_absorbed_by_an_opaque_piece_percent": 31, "daylight_through_a_10_nm_film_percent": 52, "absorption_of_a_small_sphere_in_water_um2_per_um3": {"400 to 700 nm": 28, "700 to 1350 nm": 4.4}, "mean_interband_ε2_from_800_to_2500_nm": 11}, "structure": {"cell": {"a": 6.115}, "sites": [["Mn", "4a", 0, 0, 0], ["Cu", "4c", 0.25, 0.25, 0.25], ["Au", "4b", 0.5, 0.5, 0.5], ["Zn", "4d", 0.75, 0.75, 0.75]], "relaxed_in": "r²SCAN", "starting_structure": "a calculated one from the Open Quantum Materials Database"}, "ground_state": {"method": "r²SCAN", "program": "dft", "energy_above_hull_meV_per_atom": 74, "magnetic_order": "ferromagnetic"}, "notes_on_the_results": {"notes": ["The mean ε₁ first rises through zero at 2.56 eV, but with an ε₂ of 5.9 that is too damped to count as a plasmon. The lowest zero that is sharp, or has little loss, is the plasmon at 12.50 eV.", "Up to 8 eV, the mean ε₂ of the transitions between bands has local peaks of 14 at 1.6 eV, 13 at 3.8 eV and 7.4 at 5.1 eV. It is already over 1 at 0.3 eV, the lowest energy that is looked at, so no onset is given. A clear window, in which it stays under 1 just above the plasmon, is looked for only where the plasmon lies under 5 eV.", "Between 0.5 and 5 eV, a small sphere of it in water absorbs with its most prominent peak at 2.35 eV, where its cross-section for each volume is 48 μm² per μm³ and ε is −3.1 + 5.3i. By 5 eV that cross-section has risen further, to 57. The sphere's plasmon needs ε₁ near −3.5 and a small ε₂."]}, "run_times": {"this_property": ["r²SCAN single point with independent-particle optics (4 atoms, 15×15×15 k-mesh, 60 bands, k·p interpolation between the k-points, spin-polarised): 1.8 min on 4 vCPUs (Intel Xeon)."]}}